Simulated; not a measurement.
{"formula": "Tl2Mn(SO4)2·6H2O", "space_group": "P2_1/c", "property": "electronic permittivity and Born charges", "method": {"name": "HSE06 perturbation theory, with the ions held, on the structure from r²SCAN+U+rVV10 (U = 1.7 eV on Mn), in its magnetic order", "program": "dft", "known_error": "In our tests of HSE06 on 15 magnetic insulators, beside four in which it gave no value or didn't finish, the electronic permittivity was typically 6% from the measured one, and no crystal's mean error was much over 10%, except in two compounds of Eu, whose values were 20 and 51% too high, but no tested crystal was molecular or hydrogen-bonded."}, "notes": ["The indices and the reflectance, at normal incidence, hold well below the gap and above the vibrations, and the polarisability is by Clausius and Mossotti's relation. A single permittivity is a mean over directions, and the single index and the reflectance follow from the mean electronic permittivity. The principal indices are listed lowest first, and the birefringence is their spread.", "Tensors have x along a and y in the plane of a and b, and a Born tensor is that of the atom at its site's listed position, with a row for each direction of the field. An element's sites are numbered in the structure's order.", "The structure's stability wasn't tested in HSE06.", "The values leave out spin–orbit coupling.", "The remaining notes are on the crystal's structure and ground state.", "In our tests on oxides of divalent Mn or Ni, the gap in r²SCAN with a U was mostly too narrow, by up to 1.8 eV.", "With spin–orbit coupling a gap in r²SCAN+U+rVV10 is usually too narrow, so it needn't be nearer the real one than the gap without.", "r²SCAN+U+rVV10 can choose the wrong magnetic order, or give one to a crystal that really has none."], "caution": "The crystal's structure or ground state is in some doubt; see the notes after the results.", "values": {"electronic_permittivity": 2.58, "refractive_index": 1.61, "principal_refractive_indices": [1.596, 1.609, 1.615], "birefringence": 0.019, "reflectance_below_the_gap": 0.054, "electronic_polarisability_Å3_per_formula_unit": 27.5, "electronic_permittivity_tensor": [[2.6, 0, -0.02], [0, 2.59, 0], [-0.02, 0, 2.56]], "born_charges_e": [{"site": "Tl", "mean": 1.68, "tensor": [[1.64, 0.04, -0.06], [0.03, 1.79, 0.11], [-0.11, 0.09, 1.6]]}, {"site": "Mn", "mean": 2.34, "tensor": [[2.15, -0.05, 0.04], [-0.15, 2.4, 0], [-0.02, -0.05, 2.47]]}, {"site": "H1", "mean": 0.63, "tensor": [[0.44, 0.31, -0.11], [0.18, 1.1, -0.28], [-0.1, -0.32, 0.37]]}, {"site": "H2", "mean": 0.68, "tensor": [[0.49, -0.1, 0.19], [-0.07, 0.3, -0.15], [0.23, -0.3, 1.24]]}, {"site": "H3", "mean": 0.61, "tensor": [[0.83, -0.16, -0.45], [-0.09, 0.39, 0.05], [-0.39, 0.08, 0.61]]}, {"site": "H4", "mean": 0.63, "tensor": [[1.07, -0.16, 0.26], [-0.06, 0.43, -0.05], [0.38, -0.1, 0.39]]}, {"site": "H5", "mean": 0.67, "tensor": [[0.3, 0.06, 0.07], [0.08, 1.26, 0.29], [0.06, 0.26, 0.44]]}, {"site": "H6", "mean": 0.63, "tensor": [[0.47, -0.09, -0.26], [-0.06, 0.34, 0], [-0.3, 0.06, 1.1]]}, {"site": "S", "mean": 3.54, "tensor": [[3.96, 0.01, -0.07], [-0.01, 3.54, -0.29], [0.14, -0.04, 3.11]]}, {"site": "O1", "mean": -1.29, "tensor": [[-1.14, -0.04, 0.25], [-0.06, -1.24, -0.03], [0.22, -0.08, -1.5]]}, {"site": "O2", "mean": -1.68, "tensor": [[-2.54, 0.51, 0.15], [0.49, -1.33, -0.09], [0.07, -0.12, -1.16]]}, {"site": "O3", "mean": -1.2, "tensor": [[-1.36, -0.04, 0], [-0.11, -1.2, -0.15], [-0.07, -0.14, -1.05]]}, {"site": "O4", "mean": -1.53, "tensor": [[-1.15, 0.02, 0.04], [0.01, -1.41, -0.35], [-0.07, -0.35, -2.03]]}, {"site": "O5", "mean": -1.21, "tensor": [[-1.11, -0.1, 0.03], [-0.14, -1.27, -0.18], [0.12, -0.24, -1.24]]}, {"site": "O6", "mean": -1.67, "tensor": [[-1.3, 0.11, -0.25], [0.17, -1.77, 0.53], [-0.31, 0.44, -1.94]]}, {"site": "O7", "mean": -1.65, "tensor": [[-1.68, -0.62, 0.19], [-0.53, -2.1, -0.02], [0.16, -0.03, -1.18]]}]}, "measured": ["Measured: refractive index 1.5996 (at 589 nm, middle principal value).", "Measured: refractive index 1.6047 (single crystal, at 656.3 nm, greatest principal value).", "Measured: size of the birefringence 0.0223 (monoclinic Tutton's salt, single crystal, at 589 nm)."], "structure": {"cell": {"a": 6.144, "b": 12.361, "c": 9.17, "beta": 106.44}, "sites": [["Tl", "4e", 0.3549, 0.1528, 0.6433], ["Mn", "2a", 0, 0, 0], ["H", "4e", 0.007, 0.694, 0.6509], ["H", "4e", 0.0698, 0.6016, 0.7759], ["H", "4e", 0.0964, 0.1258, 0.2598], ["H", "4e", 0.328, 0.0936, 0.2277], ["H", "4e", 0.335, 0.6517, 0.5229], ["H", "4e", 0.3564, 0.5631, 0.4065], ["S", "4e", 0.2623, 0.6297, 0.087], ["O", "4e", 0.0284, 0.1192, 0.8269], ["O", "4e", 0.0469, 0.6724, 0.1087], ["O", "4e", 0.1692, 0.1136, 0.1789], ["O", "4e", 0.2156, 0.5607, 0.9503], ["O", "4e", 0.3175, 0.5736, 0.5021], ["O", "4e", 0.383, 0.5637, 0.2215], ["O", "4e", 0.4111, 0.7214, 0.0735]], "relaxed_in": "r²SCAN+U+rVV10 (U = 1.7 eV on Mn)", "starting_structure": "a calculated one from the Materials Project"}, "ground_state": {"method": "r²SCAN+U+rVV10", "program": "dft", "energy_above_hull_meV_per_atom": 0, "magnetic_order": "ferromagnetic", "kind_of_order_is_decided_in_this_method": false}, "notes_on_the_results": {"notes": ["The remaining notes are on the crystal's structure and ground state.", "The crystal's strongest bonds, judged by their lengths, formed layers before its relaxation, and now form a three-dimensional network.", "The magnetic order is undecided, since the lowest states are too close to rank with confidence.", "The ground state's band edges weren't searched for again with spin–orbit coupling, so its gap with that may be too wide."]}, "run_times": {"this_property": ["HSE06 single point (62 atoms, 6 k-points, spin-polarised): 84 s on 16 vCPUs (Intel Xeon).", "HSE06 DFPT permittivity and Born charges with their ground state (62 atoms, 6 k-points, further k-points of its own for the field's response, spin-polarised): 11 min on 32 vCPUs (Intel Xeon).", "Together these used 6.2 vCPU-hours."]}}